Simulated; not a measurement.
{"molecule": "PH(SiH3)", "what": "The cross section and rate for the ionisation of hydrido(silyl)phosphorus by electrons, with its polarisability, in the gas", "formula": "H4PSi", "ligands": {"SiH3": "silyl"}, "about": "Each species is calculated as one molecule in vacuum, in its lowest form found. Molecules are chosen to fill series, and some have never been made.", "series": ["The ions of MH(SiH3), in the gas", "The ions of PHX, in the gas", "The ions of PHₙ(SiH3), in the gas", "The ions of PH₂₋ₙ(SiH3)ₙ, in the gas"], "method": {"structure": "The lowest form found of the neutral, a doublet, from starts that the learned potential OrbMol-v2 proposed. It was relaxed in ωB97X-D3(BJ), in PySCF.", "cross_section": "The binary-encounter-Bethe (BEB) model of Kim and Rudd (Phys. Rev. A 50, 3954), a formula with no fitted constant, on the binding and kinetic energies of Hartree–Fock orbitals from PySCF 2.15.1. Those are in def2-TZVP. The level with the largest share (96%) of the orbital that ωB97X-D3(BJ)'s ion lacks is moved to ωB97M-V's vertical ionisation energy, as is any that lies above that, and the others keep Hartree–Fock's energies, which are often too deep. The rates depend strongly on those levels, so they're rougher than the peak. It's the total over all the ions that a collision gives, but leaves out excitation followed by autoionisation. Orbitals of like energies are listed together. Atoms beyond Ne have that basis uncontracted, and SBKJC core potentials, after Huo and Kim (Chem. Phys. Lett. 319, 576). Ionisation from those cores is left out.", "on_G₀W₀'s_levels": "The same sum, on ωB97X-D3(BJ)'s orbitals in that basis, with their binding energies from PySCF's G₀W₀ (density-fitted, by analytic continuation), and with no level moved. Each estimates a band of the photoelectron spectrum, without spin–orbit coupling, though beyond about 20 eV a real band often breaks up into satellites. Levels that DFT puts deeper than 40 eV only keep DFT's energies, and are marked so. A level's make-up is Löwdin's, in the free atoms' orbitals. Each spin has levels of its own, which only roughly stand for the ion's multiplets.", "dipole_and_polarisability": "ωB97M-V without its VV10 term, in PySCF, with all electrons in x2c-TZVPPall and diffuse functions. The polarisability is the electronic part alone, from the dipole in small static fields."}, "checks_against_measurements": ["On 13 measured peak cross sections of main-group molecules (etchants, CO2 and halides of Si, Ga, Ge and Sn), BEB on Hartree–Fock's levels is off by a mean of 1.54 Å² (20.6%), and it misses the limits that were set beforehand (20% in values, 50% in their differences, and 85% of those with the right sign). Its mean signed error is -9.8%, and its largest is 3.71 Å². Its differences between related molecules are 38% off, and 10 of the 11 that are clearly not zero have the right sign. On those 13, BEB on G₀W₀'s levels is off by 22.7%, and misses the limits too. On 7 more (alcohols, oxides of nitrogen and C2H2), which are too few to judge, the two are off by 12.5% and 20.6%, or 16.1% and 19.5% with a rough value for SiMe4.", "The rates, and the cross sections away from the peak, aren't checked.", "On 240 measured photoelectron bands up to 20 eV, of 50 small closed-shell molecules with no metal (matched in order), G₀W₀ is off by a mean of 0.24 eV (1.6%) and at most 1.0 eV, which passes the limit of 3% that was set beforehand. On 58 measured first bands of closed shells, many with heavy atoms, G₀W₀ is off by a mean of 0.15 eV (1.3%) and at most 0.5 eV, which passes the limit of 3% that was set beforehand. Radicals' aren't checked.", "On 16 measured polarisabilities (of hydrides, halides, three metallocenes and OsO4), ωB97M-V is off by a mean of 0.31 Å³ (3.6%), which passes the limit of 6% that was set beforehand, as do its trends. It had no case like this one, so this counts as unchecked."], "vertical_ionisation_energy_eV": {"ωB97M-V": 9.27, "PBE0-D3(BJ)": 9.49, "r²SCAN-D4": 9.58, "B2GP-PLYP-D3(BJ)": 9.39, "CCSD(T)": 9.39}, "Hartree–Fock_orbitals_[binding_eV,kinetic_eV,electrons]": [[10.2, 14.9, 2, "moved to the ionisation energy"], [10.7, 15.0, 1], [12.6, 16.3, 2], [13.3, 14.3, 1], [13.8, 13.9, 3], [18.6, 11.0, 1], [19.0, 10.3, 1], [21.9, 8.6, 1], [23.5, 8.8, 1]], "BEB_cross_section_Å²": {"10 eV": 0.171, "12 eV": 0.754, "15 eV": 2.07, "20 eV": 4.32, "30 eV": 7.13, "50 eV": 8.74, "70 eV": 8.68, "100 eV": 7.97, "200 eV": 5.81, "500 eV": 3.19, "1000 eV": 1.88}, "its_peak": {"eV": 57, "Å²": 8.81}, "BEB_rate_coefficient_for_Maxwellian_electrons_m³_per_s": {"kT = 2 eV": {"value": 3.8e-16, "with_the_methods'_highest_and_lowest_ionisation_energies": [3.3e-16, 3.8e-16]}, "kT = 3 eV": {"value": 2.8e-15, "with_the_methods'_highest_and_lowest_ionisation_energies": [2.5e-15, 2.8e-15]}, "kT = 5 eV": {"value": 1.6e-14, "with_the_methods'_highest_and_lowest_ionisation_energies": [1.5e-14, 1.6e-14]}, "kT = 10 eV": {"value": 7.4e-14, "with_the_methods'_highest_and_lowest_ionisation_energies": [7.1e-14, 7.4e-14]}}, "on_G₀W₀'s_levels": {"G₀W₀_levels_[binding_eV,kinetic_eV,electrons,make-up]": [[9.6, 15.4, 1, "90% P 3p"], [10.2, 14.8, 1, "65% P 3p"], [10.6, 15.1, 1, "64% P 3p"], [12.2, 16.4, 2, "48% H 1s, 25% P 3p"], [12.8, 14.2, 1, "56% H 1s, 39% Si 3p"], [13.1, 13.8, 2, "47% H 1s, 35% Si 3p"], [13.4, 14.0, 1, "39% H 1s, 28% Si 3p"], [17.5, 10.6, 2, "42% H 1s, 32% Si 3s"], [19.9, 8.6, 1, "47% P 3s, 23% H 1s"], [20.5, 8.7, 1, "57% P 3s"]], "BEB_cross_section_Å²": {"10 eV": 0.0431, "12 eV": 0.549, "15 eV": 2.02, "20 eV": 4.4, "30 eV": 7.41, "50 eV": 9.07, "70 eV": 8.99, "100 eV": 8.24, "200 eV": 5.99, "500 eV": 3.28, "1000 eV": 1.93}, "its_peak": {"eV": 57, "Å²": 9.13}, "BEB_rate_coefficient_for_Maxwellian_electrons_m³_per_s": {"kT = 2 eV": 3.2e-16, "kT = 3 eV": 2.5e-15, "kT = 5 eV": 1.6e-14, "kT = 10 eV": 7.5e-14}, "agreement": "Its first level, at 9.59 eV, is 3% above ωB97M-V's vertical ionisation energy. Its peak is 4% above that on Hartree–Fock's levels, and its rate at kT = 3 eV is 8% below theirs."}, "in_ωB97M-V": {"dipole_moment_D": 0.51, "mean_polarisability_Å³": 8.68}, "atoms_in_ωB97X-D3(BJ)_Å": "P 0.000 0.000 0.000; H -1.168 -0.766 0.265; Si 0.120 0.675 2.132; H 0.272 -0.495 3.034; H 1.289 1.570 2.299; H -1.113 1.411 2.509", "run_times": ["ωB97X-D3(BJ) relaxations of a neutral species, with its vibrations, and its single points in four functionals and with spin–orbit coupling, and its ions at that structure, its Hartree–Fock orbitals and its dipole in small fields, in PySCF (6 atoms): 208 s on 4 vCPUs (AMD EPYC).", "ωB97X-D3(BJ) single points of a neutral and its cation, with the neutral's Hartree–Fock orbitals and G0W0 levels, in PySCF (6 atoms): 21 s on 4 vCPUs (AMD EPYC)."]}